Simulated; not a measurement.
{"series": "Core levels after a step on bare Ir(111): WL₆ dissociates at its bond to L", "what_changes": "the ligand L", "about": "These values are gathered from the members' own records, and the series may have further members that aren't given here. A pair of members is compared in the methods that have both. The methods disagree on it if two put it in opposite orders, each by more than any stated margin, and it's otherwise too close to tell if one is within that margin. Signs are counted likewise. A percentage is null where the mean size is within the margin. Agreement between methods doesn't show that they're right.", "quantities": [{"quantity": "W 4f7/2 binding energy from the Fermi level, in eV", "methods_and_checks": ["Plane-wave PAW DFT in VASP 6.6.1, as the difference of total energies with and without a core hole, corrected on a surface for the hole's periodic images. Each functional takes the same structure, which r²SCAN+rVV10 in our DFT code relaxed, mostly from a learned potential's proposal. Each element's binding energies are tied to one measured line, so the functionals' agreement on their size shows little, and it's their changes between members that test them. The runs have a frozen core, and on our test molecules r²SCAN's 2p shifts of Al, Si, P and S were on average 6 to 7% larger than all-electron PySCF's, by up to 0.6 eV, and some metals' were off by as large a share or more. A small shift whose initial- and final-state parts nearly cancel can be off by a larger one. A member with unlike atoms of an element gives the sort that its note names. Unless the quantity names an element, that atom can be of another element from one member to the next, as the one that binds comes first. Outside metals each face has its own zero, its vacuum level, so a change of binding energy between faces includes that of their potentials, and spectra wouldn't show it as it stands. Members can differ in their site and coverage, and their own records have the known errors."], "members": [{"member": "CO", "note": "4f7/2 of W in C5O5W, bonded to 5 C, and to 3 Ir of the surface; its own record has a doubt; its sort is unchecked against measurements", "r²SCAN": 30.96, "RPBE": 30.99, "PBEsol": 30.95}, {"member": "F", "note": "4f7/2 of W in F5W, bonded to 5 F, and to Ir of the surface; its sort is unchecked against measurements", "r²SCAN": 34.24, "RPBE": 34.02, "PBEsol": 33.97}], "agreement": {"margin": 0.1, "all methods": {"on_each_member's_sign": {"agree": 2, "disagree": 0}, "on_each_pair's_order": {"agree": 1, "disagree": 0}}, "RPBE against r²SCAN": {"on_each_member's_sign": {"agree": 2, "disagree": 0}, "on_each_pair's_order": {"agree": 1, "disagree": 0}, "mean_difference": -0.095, "mean_absolute_difference_as_percent_of_the_mean_size": 0.4, "mean_absolute_difference_in_changes_between_members_as_percent_of_their_mean_size": 7.6}, "PBEsol against r²SCAN": {"on_each_member's_sign": {"agree": 2, "disagree": 0}, "on_each_pair's_order": {"agree": 1, "disagree": 0}, "mean_difference": -0.14, "mean_absolute_difference_as_percent_of_the_mean_size": 0.4, "mean_absolute_difference_in_changes_between_members_as_percent_of_their_mean_size": 7.9}}}, {"quantity": "shift from the substrate's own line, of a surface atom that the species has changed, in eV", "methods_and_checks": ["Plane-wave PAW DFT in VASP 6.6.1, as the difference of total energies with and without a core hole, corrected on a surface for the hole's periodic images. Each functional takes the same structure, which r²SCAN+rVV10 in our DFT code relaxed, mostly from a learned potential's proposal. Each element's binding energies are tied to one measured line, so the functionals' agreement on their size shows little, and it's their changes between members that test them. The runs have a frozen core, and on our test molecules r²SCAN's 2p shifts of Al, Si, P and S were on average 6 to 7% larger than all-electron PySCF's, by up to 0.6 eV, and some metals' were off by as large a share or more. A small shift whose initial- and final-state parts nearly cancel can be off by a larger one. A member with unlike atoms of an element gives the sort that its note names. Unless the quantity names an element, that atom can be of another element from one member to the next, as the one that binds comes first. Outside metals each face has its own zero, its vacuum level, so a change of binding energy between faces includes that of their potentials, and spectra wouldn't show it as it stands. Members can differ in their site and coverage, and their own records have the known errors."], "members": [{"member": "CO", "note": "4f7/2 of surface Ir bonded to 9 Ir, and to C of the species; its own record has a doubt; its sort is unchecked against measurements", "r²SCAN": 0.24, "RPBE": 0.2, "PBEsol": 0.18}, {"member": "F", "note": "4f7/2 of surface Ir bonded to 9 Ir, and to F of the species; the mean of 2 at -0.25 and 1 at 0.14 in r²SCAN; its sort is unchecked against measurements", "r²SCAN": -0.12, "RPBE": -0.13, "PBEsol": -0.12}], "agreement": {"margin": 0.1, "all methods": {"on_each_member's_sign": {"agree": 2, "disagree": 0}, "on_each_pair's_order": {"agree": 1, "disagree": 0}}, "RPBE against r²SCAN": {"on_each_member's_sign": {"agree": 2, "disagree": 0}, "on_each_pair's_order": {"agree": 1, "disagree": 0}, "mean_difference": -0.025, "mean_absolute_difference_as_percent_of_the_mean_size": 13.9, "mean_absolute_difference_in_changes_between_members_as_percent_of_their_mean_size": 8.3}, "PBEsol against r²SCAN": {"on_each_member's_sign": {"agree": 2, "disagree": 0}, "on_each_pair's_order": {"agree": 1, "disagree": 0}, "mean_difference": -0.03, "mean_absolute_difference_as_percent_of_the_mean_size": 16.7, "mean_absolute_difference_in_changes_between_members_as_percent_of_their_mean_size": 16.7}}}]}